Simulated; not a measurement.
{"title": "Selective deposition: binding and first reactions of SiMe₃(NMe₂) [(dimethylamino)trimethylsilane] on bare cubic TaN(100), distorted", "notation": "A star marks what is bound to the surface. Me is methyl and NMe₂ is dimethylamido.", "series": [{"series": "Selective deposition: SiMe₃(NMe₂) [(dimethylamino)trimethylsilane] on each surface", "what_changes": "the surface"}, {"series": "Selective deposition: each inhibitor on bare cubic TaN(100), distorted", "what_changes": "the inhibitor"}], "method": {"slab": "The slab was cut from the bulk crystal, with 3 atomic layers. The lowest is held at the bulk's places. The best arrangements from annealing with the learned potential PET-MAD-S were at most 0.01 eV lower in DFT. For this record DFT relaxed all but the 32 held atoms of the slab's 96 (Ta₄₈N₄₈), in a periodic cell of 12.41 by 12.41 Å at 90° (1.54 nm²) that is 25 Å high.", "dft": "Plane-wave PAW DFT, with a cutoff of 510 eV (around which the plane waves fade out), a 3×3 mesh of k-points centred on Γ, Gaussian smearing of 0.2 eV and a dipole correction. Each gas is one molecule in a box, at the same cutoff. Structures were converged on r²SCAN+rVV10's own forces, to 0.03 eV/Å unless a doubt says otherwise, by our optimiser, in which a learned potential only chooses the next point. Each energy is then a single point with a search for lower electronic states, magnetic ones included. The values in optB88-vdW, rev-vdW-DF2 and RPBE are such single points on r²SCAN+rVV10's structures, and not those methods' own minima or saddles. RPBE has no dispersion term, so can put a state that dispersion binds, as it does a large adsorbed molecule, far too high.", "search_for_poses": "Poses of the whole molecule were proposed by the learned potential PET-MAD-S 1.6.0 and another learned potential, from 240 starts and by brief heating. DFT relaxed 6 of the lowest. The bound state is the lowest that stayed whole, of those and of the reactions' own starts, and a lower one may exist.", "search_for_reactions": "The sorts of reaction were chosen by rule, from the molecule's groups and the face's sites. Each was searched with the potential PET-MAD (PET-MAD-S 1.6, learned from r²SCAN without spin), with D3(BJ) added, from many docked starts at a few sites of each kind and from the lowest poses, by climbing from half-made bonds and by driving them. It would flatten this face, so its forces on the face's atoms were shifted to vanish at DFT's structure. DFT followed the likeliest paths of the likeliest sorts, going by their tops and by how firmly their products are held. A product is its own path's, and a lower one may lie at another site. A saddle has a negative curvature in DFT, and was followed down on both sides. No barrier was searched for between the gas, the bound state and a path's own start. A lower path, or another reaction altogether, may exist.", "warnings": "The optimiser's points go through the program's interface for dynamics, which can warn of a trajectory's energy whenever the search jumps to an unrelated structure. A real change of electronic state at a given structure shows against its single point, and is then listed as a doubt.", "states": "All of these are r²SCAN+rVV10's, unless a key names another method. An atom's number is its place in the cell, and a bonded neighbour is any atom within about 1.3 times the sum of the covalent radii, which at a saddle can be a mere contact. Energies count from the surface before the step, with any arriving gas far away. An imaginary wavenumber is from DFT's curvature along a direction that the optimiser's model gave, so its size is a lower limit. Atoms' moments are Hirshfeld's. Where a molecule has no bound empty level, its LUMO is a state of its box. A d band's centre is taken from 10 eV below the Fermi level to 5 eV above. The dipole is the whole cell's, and is positive where its positive end is on top. Lists of vibrations hold the other atoms still, and so can give a smaller imaginary one. Positions are those of the molecule and the atoms that hold it, with the vacuum along +z."}, "known_errors": ["This method's transition states missed our check against measurements: r²SCAN+rVV10 put 18 of 19, mostly of small molecules on silicon and metals, lower against the gas than experiments do, and was off by 0.38 eV on average (76% of their mean size, or 3.7 decades in a rate at 250 °C), and rev-vdW-DF2 by 0.30 eV (59%). A second check judged r²SCAN+rVV10's mean errors by pass marks that we fixed beforehand. Its measurements are mostly of small molecules, and its desorptions mostly of weakly bound ones, near 200 K. The 55 free-energy barriers to desorption from metals were 22% off, mostly too high, which passes, but is no better than guessing one value for all (rev-vdW-DF2 was 30% off, mostly too low, and misses). Without Au and Ag r²SCAN+rVV10's error is 32%, which would miss. The 31 on bare oxides and graphite were 18% off, which passes (rev-vdW-DF2 was 29% off, and misses). The 20 prefactors of desorption were 1.5 decades off, mostly too high, which only just passes, but is no better than guessing one value for all. The 16 free-energy barriers to a first reaction on metals were 26% off, mostly too low, which misses (rev-vdW-DF2 was 26% off, mostly too low, and misses). The 14 free-energy barriers to a layer's decomposition on metals were 51% off, mostly too high, which misses, and is no better than guessing one value for all (rev-vdW-DF2 was 50% off, and misses). The worst was four times too high, in a perfect layer that left its fragments no free site, and 3 more layers gave no value. The 10 chances that a precursor reacts at a collision were 4.2 decades off, too high in 8, which misses, and is no better than guessing one value for all (rev-vdW-DF2 was 4.0 decades off, too high in 8, and misses). About half of those references are our estimates from the dose that saturates a face, whereas the calculation is for its best site. The 12 chances that H₂ or CH₄ reacts at a collision with a metal were 1.6 decades off, too high in 12, which passes (rev-vdW-DF2 was 1.0 decades off, too high in 10, and passes). The 43 full layers' densities were 27% off, which misses. On metals the outcome was right for 42 of 43 molecules that react on heating, and 18 of 27 that leave whole, which misses. Another 5 of its slowest cases hadn't ended. No rate was checked for a precursor of Mo, Ru or Hf, on a native oxide, or for any precursor on a layer.", "In r²SCAN+rVV10, 39 bound states moved by 0.02 eV on average (1% of the binding), and by 0.2 eV at most. The tops of 34 fastest reactions moved by 0.11 eV (11% of the barrier): four were lower by 0.1 to 0.5 eV, and three were higher, the worst by 0.8 and 1.2 eV. Once a slower reaction's top fell by 0.5 eV, which made it the fastest. Both searches share their potentials and their rules for sites, so they can miss the same path.", "Outside the rates, energies are electronic ones, extrapolated to no smearing, with no zero-point, thermal or entropy terms and no spin–orbit coupling. They hold for this slab and coverage, and the slab's size wasn't varied for this case.", "The face is one ideal slab, without steps, defects or impurities other than any that its description names, and it carries one such molecule in each cell.", "These are calculated steps on ideal slabs, and no forecast of whether or where a film grows, even where the methods agree. A rule that we built on such steps called 22 of 50 published cases of selective deposition rightly (44%), where always saying “no selectivity” gets 25.", "The TaN(100) slab isn't in its lowest form. The values here count from the slab as it was prepared, unless they say otherwise. We didn't test whether a state has taken a lower form.", "Our TaN(100) has only three planes, which may be too few. "], "doubts": ["Real cubic TaN has vacancies. This perfect, thin slab distorts, which lifts one top N in four and lowers the energy by about 0.17 eV for each top Ta. That pattern is this cell's, not a measured one, and an adsorbate can change it.", "Some of these results are doubtful; see the notes after them."], "binding": {"value": {"quantity": "adsorption energy, which is negative where it binds. With its sign turned it's the barrier to desorption, if none lies in the way of adsorption", "eV": {"r²SCAN+rVV10": -1.44, "optB88-vdW": -1.23, "rev-vdW-DF2": -1.11, "RPBE": 0.75}, "agreement": "The slab's 3 methods with dispersion agree on the sign, and span 0.33 eV, or 23% of r²SCAN+rVV10's value. RPBE, without dispersion, has the opposite sign to r²SCAN+rVV10."}, "relaxed_poses_above_the_lowest_in_r²SCAN+rVV10_eV": "0.00 (it reacted), 0.14, 0.15, 0.16, 0.16, 0.18. These are the relaxations' own energies, before any search for a lower magnetic state.", "held_by": "1 bond between its N and the face's Ta", "shortest_distances_Å": {"its N to the face's Ta": 2.46}, "its_most_stretched_bond": "Si–N, by 5%", "states": {"the surface alone": {"bonded_neighbours_Å": {"Ta65": "N49 2.13, N81 2.15, N84 2.21, N93 2.26, N96 2.31", "Ta69": "N53 2.12, N81 2.15, N84 2.19, N85 2.20, N88 2.38"}, "bader_charges_e": {"Ta65": 1.81, "Ta69": 1.82}, "moments_muB": {"cell": 0.01, "Ta65": -0.01, "Ta69": -0.04}, "work_function_eV": 3.34, "d_band_centres_from_the_fermi_level_eV": {"Ta65": -0.02, "Ta69": -0.01}, "dipole_e_Å": 0.37}, "the free molecule": {"bonded_neighbours_Å": {"Si97": "N111 1.73, C98 1.87, C102 1.87, C106 1.88", "H99": "C98 1.09", "N111": "C110 1.45, C112 1.45, Si97 1.73"}, "bader_charges_e": {"Si97": 3.02, "H99": 0.0, "N111": -1.51}, "homo_lumo_gap_eV": {"r²SCAN+rVV10": 4.76}}, "the bound molecule": {"bonded_neighbours_Å": {"Ta65": "N81 2.18, N84 2.20, N96 2.23, N49 2.23, N93 2.29, N111 2.46", "Ta69": "N53 2.13, N81 2.18, N85 2.20, N84 2.22, N88 2.34", "Si97": "N111 1.82, C102 1.87, C106 1.87, C98 1.88", "H99": "C98 1.10", "N111": "C110 1.49, C112 1.49, Si97 1.82, Ta65 2.46"}, "bader_charges_e": {"Ta65": 1.98, "Ta69": 1.84, "Si97": 2.98, "H99": -0.01, "N111": -1.45, "sum over the atoms from the gas": -0.03}, "moments_muB": {"cell": 0.75, "Ta65": 0.01, "Ta69": 0.01, "Si97": 0.0, "H99": 0.0, "N111": 0.0}, "work_function_eV": 2.48, "dipole_e_Å": 1.08}}, "vibrations": {"method": "r²SCAN+rVV10, harmonic, with imaginary wavenumbers written as negative", "moving_atoms": "C5H15NSi", "zero_point_energy_less_the_reactants_eV": 0.07, "wavenumbers_per_cm": [3126, 3118, 3112, 3093, 3090, 3075, 3048, 3034, 3032, 3027, 3016, 2972, 2966, 2945, 2917, 1516, 1503, 1487, 1478, 1464, 1454, 1451, 1450, 1445, 1439, 1435, 1404, 1277, 1261, 1245, 1241, 1165, 1116, 1094, 1027, 904, 846, 844, 825, 743, 741, 717, 704, 682, 655, 590, 463, 362, 342, 331, 305, 283, 278, 265, 257, 238, 221, 206, 199, 186, 142, 112, 107, 80, 61, 25]}, "positions_Å": "N49 4.68 4.86 8.08; N53 7.76 4.46 8.10; Ta65 4.71 4.62 10.30; Ta69 7.68 4.77 10.21; N81 6.13 6.24 10.61; N84 6.27 3.08 10.54; N85 9.32 6.22 10.36; N88 9.32 3.10 10.35; N93 3.07 6.22 10.33; N96 3.11 3.07 10.38; Si97 5.68 5.52 13.65; C98 7.43 5.04 13.17; H99 7.43 4.13 12.55; H100 7.97 5.84 12.65; H101 8.03 4.78 14.04; C102 5.19 7.31 13.42; H103 6.02 7.93 13.08; H104 4.81 7.73 14.35; H105 4.37 7.41 12.69; C106 5.54 5.15 15.48; H107 4.53 5.29 15.88; H108 6.19 5.85 16.01; H109 5.88 4.14 15.75; C110 4.72 3.05 13.19; N111 4.51 4.45 12.75; C112 3.13 4.81 13.16; H113 5.74 2.73 13.00; H114 4.03 2.40 12.64; H115 4.50 2.93 14.26; H116 2.87 5.81 12.81; H117 3.00 4.75 14.24; H118 2.43 4.10 12.71"}, "notes_on_the_binding": ["In optB88-vdW the atoms' moments differ much from r²SCAN+rVV10's in the surface alone and the bound molecule.", "In rev-vdW-DF2 the atoms' moments differ much from r²SCAN+rVV10's in the surface alone and the bound molecule.", "In RPBE the atoms' moments differ much from r²SCAN+rVV10's in the surface alone and the bound molecule."], "reactions": [{"sort": "scission of one of its C–H bonds on the face's metal atoms", "equation": "SiMe₃(NMe₂) → C₅H₁₄NSi* + H*, by C–H scission, on the face's metal atoms", "reacting_bonds": {"where_the_path's_search_began": "at a C bonded to three H and one Si, over one Ta atom", "bonds_to_break": ["C98–H99"], "pairs_that_the_search_drew_together": ["H99–Ta77", "C98–Ta77"]}, "outcome": "One saddle was found on the path.", "doubts": ["Some of these results are doubtful; see the notes after them."], "values": [{"quantity": "barrier, from the bound molecule to the highest saddle", "eV": {"r²SCAN+rVV10": 0.72, "optB88-vdW": 0.75, "rev-vdW-DF2": 0.73, "RPBE": 0.83}, "agreement": "The slab's 3 methods with dispersion span 0.03 eV, or 4% of r²SCAN+rVV10's value."}, {"quantity": "energy of the highest saddle, from the reactants apart", "eV": {"r²SCAN+rVV10": -0.72, "optB88-vdW": -0.49, "rev-vdW-DF2": -0.38, "RPBE": 1.58}, "agreement": "The slab's 3 methods with dispersion agree on the sign, and span 0.34 eV, or 47% of r²SCAN+rVV10's value. RPBE, without dispersion, has the opposite sign to r²SCAN+rVV10."}, {"quantity": "reaction energy with all the products on the surface, from the reactants apart", "eV": {"r²SCAN+rVV10": -2.7, "optB88-vdW": -2.39, "rev-vdW-DF2": -2.15, "RPBE": -0.26}, "agreement": "The slab's 3 methods with dispersion agree on the sign, and span 0.55 eV, or 20% of r²SCAN+rVV10's value. RPBE, without dispersion, has the same sign as r²SCAN+rVV10."}], "notes": ["In optB88-vdW the atoms' moments differ much from r²SCAN+rVV10's in the surface before the step, the path's start, the saddle and the path's end.", "In rev-vdW-DF2 the atoms' moments differ much from r²SCAN+rVV10's in the surface before the step, the path's start, the saddle and the path's end.", "In RPBE the atoms' moments differ much from r²SCAN+rVV10's in the surface before the step, the path's start, the saddle and the path's end."], "states": [{"state": "the path's start", "is": "a minimum", "energy_eV": -1.44, "lengths_Å": {"C98–H99": 1.09, "H99–Ta77": 2.64, "C98–Ta77": 2.96}, "bonded_neighbours_Å": {"Ta77": "N61 2.13, N89 2.19, N93 2.20, N92 2.23, N96 2.34", "C98": "H100 1.09, H99 1.09, H101 1.10, Si97 1.88", "H99": "C98 1.09"}, "bader_charges_e": {"Ta77": 1.84, "C98": -0.79, "H99": 0.02, "sum over the atoms from the gas": -0.03}, "moments_muB": {"cell": 0.73, "Ta77": 0.01, "C98": 0.0, "H99": 0.0}, "work_function_eV": 2.48, "dipole_e_Å": 1.08, "other_bonds_since_the_reactants": "Ta73–N111 formed"}, {"state": "the saddle", "is": "a saddle", "energy_eV": -0.72, "lengths_Å": {"C98–H99": 1.45, "H99–Ta77": 1.86, "C98–Ta77": 2.39}, "imaginary_wavenumber_per_cm": 1114, "bonded_neighbours_Å": {"Ta77": "H99 1.86, N93 2.20, N89 2.23, N92 2.29, N61 2.30, N96 2.40, C98 2.39", "C98": "H100 1.10, H101 1.10, Si97 1.86, Ta77 2.39", "H99": "Ta77 1.86"}, "bader_charges_e": {"Ta77": 1.82, "C98": -1.07, "H99": -0.12, "sum over the atoms from the gas": -0.42}, "moments_muB": {"cell": 0.73, "Ta77": 0.0, "C98": 0.02, "H99": 0.02}, "work_function_eV": 2.68, "dipole_e_Å": 0.88, "other_bonds_since_the_reactants": "Ta73–N111 formed"}, {"state": "the path's end", "is": "a minimum", "energy_eV": -2.7, "lengths_Å": {"C98–H99": 3.02, "H99–Ta77": 3.42, "C98–Ta77": 2.22}, "bonded_neighbours_Å": {"Ta77": "N89 2.18, N92 2.20, N93 2.23, N96 2.35, N61 2.39, C98 2.22", "C98": "H100 1.10, H101 1.10, Si97 1.84, Ta77 2.22", "H99": "Ta78 1.78"}, "bader_charges_e": {"Ta77": 2.02, "C98": -1.23, "H99": -0.48, "sum over the atoms from the gas": -0.99}, "moments_muB": {"cell": 0.44, "Ta77": 0.0, "C98": 0.0, "H99": 0.0}, "work_function_eV": 3.07, "dipole_e_Å": 0.51, "other_bonds_since_the_reactants": "Ta73–N111 and Ta78–H99 formed"}], "vibrations_at_its_top": {"method": "r²SCAN+rVV10, harmonic, with imaginary wavenumbers written as negative", "moving_atoms": "C5H15NSiTa", "zero_point_energy_less_the_reactants_eV": -0.08, "wavenumbers_per_cm": [3130, 3111, 3108, 3087, 3087, 3049, 3035, 3032, 3026, 3013, 2972, 2967, 2964, 2937, 1587, 1515, 1499, 1482, 1466, 1452, 1450, 1437, 1437, 1428, 1404, 1366, 1273, 1260, 1241, 1168, 1118, 1097, 1080, 1026, 905, 904, 853, 843, 803, 767, 734, 719, 688, 668, 632, 592, 468, 427, 367, 344, 330, 306, 277, 267, 254, 238, 226, 202, 186, 175, 161, 152, 135, 130, 117, 89, 71, 49, -1118]}, "positions_Å": {"the saddle": "N61 1.52 4.48 8.12; Ta73 -1.54 4.53 10.31; Ta77 1.49 4.86 10.38; N89 -0.27 6.22 10.49; N92 0.05 3.07 10.51; N93 3.24 6.20 10.27; N96 3.12 3.09 10.36; Si97 -0.31 5.26 13.54; C98 1.33 4.87 12.77; H99 1.49 5.99 11.86; H100 2.13 5.26 13.41; H101 1.49 3.79 12.72; C102 -0.78 7.08 13.51; H103 0.08 7.71 13.26; H104 -1.17 7.40 14.48; H105 -1.56 7.29 12.77; C106 -0.27 4.74 15.35; H107 -1.24 4.81 15.85; H108 0.41 5.42 15.87; H109 0.12 3.73 15.48; C110 -1.52 2.90 13.14; N111 -1.64 4.32 12.72; C112 -2.96 4.78 13.20; H113 -0.52 2.51 12.92; H114 -2.27 2.30 12.61; H115 -1.71 2.79 14.21; H116 -3.17 5.79 12.85; H117 -3.02 4.75 14.29; H118 -3.74 4.11 12.81", "the path's end": "N61 1.60 4.59 8.08; Ta73 -1.44 4.64 10.34; Ta77 1.48 4.76 10.46; Ta78 1.57 7.71 10.38; N89 -0.07 6.28 10.66; N92 0.08 3.06 10.48; N93 3.20 6.17 10.36; N96 3.13 3.09 10.35; Si97 -0.14 5.22 13.52; C98 1.43 4.76 12.68; H99 1.78 7.72 12.15; H100 2.19 5.50 12.99; H101 1.78 3.79 13.05; C102 -0.66 7.02 13.62; H103 0.21 7.67 13.56; H104 -1.19 7.21 14.55; H105 -1.34 7.31 12.80; C106 -0.12 4.62 15.30; H107 -1.08 4.69 15.81; H108 0.58 5.26 15.85; H109 0.25 3.60 15.41; C110 -1.44 2.91 13.07; N111 -1.54 4.34 12.69; C112 -2.84 4.82 13.21; H113 -0.44 2.53 12.87; H114 -2.19 2.33 12.52; H115 -1.65 2.78 14.14; H116 -3.03 5.85 12.90; H117 -2.88 4.75 14.30; H118 -3.64 4.18 12.81"}, "notes_on_the_results": {"doubts": ["The single point of the surface before the step has a force of 0.10 eV/Å, where the run that made its structure had 0.03. That run had no spin, and the single point has moments.", "The single point of the path's start has a force of 0.18 eV/Å, where the run that made its structure had 0.01. That run had no spin, and the single point has moments.", "The single point of the saddle has a force of 0.13 eV/Å, where the run that made its structure had 0.03. That run had no spin, and the single point has moments.", "The single point of the path's end has a force of 0.20 eV/Å, where the run that made its structure had 0.02. That run had no spin, and the single point has moments."]}}, {"sort": "scission of its Si–NMe₂ bond", "equation": "SiMe₃(NMe₂) → SiMe₃* + NMe₂*", "reacting_bonds": {"where_the_path's_search_began": "with the molecule's Si brought to a Ta atom bonded to five N, and its N to a Ta atom bonded to five N", "bonds_to_break": ["Si97–N111"], "pairs_that_the_search_drew_together": ["Si97–Ta74", "N111–Ta79"]}, "outcome": "One saddle was found on the path.", "doubts": ["Some of these results are doubtful; see the notes after them."], "values": [{"quantity": "barrier, from the bound molecule to the highest saddle", "eV": {"r²SCAN+rVV10": 0.38, "optB88-vdW": 0.39, "rev-vdW-DF2": 0.43, "RPBE": 0.4}, "agreement": "The slab's 3 methods with dispersion span 0.05 eV, or 13% of r²SCAN+rVV10's value."}, {"quantity": "energy of the highest saddle, from the reactants apart", "eV": {"r²SCAN+rVV10": -1.06, "optB88-vdW": -0.84, "rev-vdW-DF2": -0.69, "RPBE": 1.15}, "agreement": "The slab's 3 methods with dispersion agree on the sign, and span 0.37 eV, or 35% of r²SCAN+rVV10's value. RPBE, without dispersion, has the opposite sign to r²SCAN+rVV10."}, {"quantity": "reaction energy with all the products on the surface, from the reactants apart", "eV": {"r²SCAN+rVV10": -1.56, "optB88-vdW": -1.33, "rev-vdW-DF2": -1.13, "RPBE": 0.7}, "agreement": "The slab's 3 methods with dispersion agree on the sign, and span 0.43 eV, or 28% of r²SCAN+rVV10's value. RPBE, without dispersion, has the opposite sign to r²SCAN+rVV10."}], "notes": ["In the potential, 4 of the 26 paths that were found reached the product with no saddle.", "In optB88-vdW the atoms' moments differ much from r²SCAN+rVV10's in the surface before the step, the path's start, the saddle and the path's end.", "In rev-vdW-DF2 the atoms' moments differ much from r²SCAN+rVV10's in the surface before the step, the path's start, the saddle and the path's end.", "In RPBE the atoms' moments differ much from r²SCAN+rVV10's in the surface before the step, the path's start, the saddle and the path's end."], "states": [{"state": "the saddle", "is": "a saddle", "energy_eV": -1.06, "lengths_Å": {"Si97–N111": 1.94, "Si97–Ta74": 3.77, "N111–Ta79": 2.3}, "imaginary_wavenumber_per_cm": 70, "bonded_neighbours_Å": {"Ta74": "N58 2.12, N90 2.19, N89 2.19, N86 2.20, N85 2.38", "Ta79": "N90 2.22, N91 2.24, N94 2.25, N63 2.28, N111 2.30, N95 2.33", "Si97": "C106 1.90, C102 1.92, C98 1.93, N111 1.94, N90 2.10", "N111": "C110 1.48, C112 1.48, Si97 1.94, Ta79 2.30"}, "bader_charges_e": {"Ta74": 1.81, "Ta79": 1.87, "Si97": 2.95, "N111": -1.38, "sum over the atoms from the gas": -0.01}, "moments_muB": {"cell": 0.73, "Ta74": 0.03, "Ta79": 0.01, "Si97": 0.0, "N111": 0.0}, "work_function_eV": 3.1, "dipole_e_Å": 0.54, "other_bonds_since_the_reactants": "Ta78–H109 and N90–Si97 formed"}, {"state": "the path's end", "is": "a minimum", "energy_eV": -1.56, "lengths_Å": {"Si97–N111": 3.14, "Si97–Ta74": 3.17, "N111–Ta79": 2.12}, "bonded_neighbours_Å": {"Ta74": "N58 2.11, N86 2.20, N89 2.21, N90 2.21, N85 2.32", "Ta79": "N111 2.12, N91 2.24, N94 2.25, N95 2.31, N63 2.33, N90 2.36", "Si97": "N90 1.77, C98 1.87, C106 1.88, C102 1.90", "N111": "C112 1.44, C110 1.44, Ta79 2.12"}, "bader_charges_e": {"Ta74": 1.84, "Ta79": 1.95, "Si97": 2.98, "N111": -1.19, "sum over the atoms from the gas": 0.14}, "moments_muB": {"cell": 0.79, "Ta74": 0.02, "Ta79": 0.02, "Si97": 0.0, "N111": 0.0}, "work_function_eV": 2.92, "dipole_e_Å": 0.7, "other_bonds_since_the_reactants": "N90–Si97 formed"}], "notes_on_the_results": {"doubts": ["At the saddle none of the step's own bonds is clearly forming or breaking: each is either well beyond a bond's length or little changed by the unstable mode, in which H103 moves most. So it's either a very loose saddle or that of another motion on the way, such as a group's turning. Values that rest on it are this path's, and a better path may lie lower.", "The single point of the surface before the step has a force of 0.10 eV/Å, where the run that made its structure had 0.03. That run had no spin, and the single point has moments.", "The single point of the path's start has a force of 0.19 eV/Å, where the run that made its structure had 0.02. That run had no spin, and the single point has moments.", "The single point of the path's end has a force of 0.11 eV/Å, where the run that made its structure had 0.02. That run had no spin, and the single point has moments."]}}], "other_sorts_that_were_searched": [{"sort": "scission of one of its C–H bonds at the face's N", "equation": "SiMe₃(NMe₂) → C₅H₁₄NSi* + H*, by C–H scission, with the H going to the face's N", "outcome": "The potential ranked it behind those above, so DFT didn't follow it."}], "rates": {"about": "Rates are by transition-state theory, from each named method's energies on r²SCAN+rVV10's structures, with a value for each temperature. The spread is the range of the methods' logarithms. rev-vdW-DF2 and optB88-vdW are close kin, so their agreement shows little. Gases are ideal, with their translation, rigid rotation, symmetry number and spin. Calculated vibrations are r²SCAN+rVV10's harmonic ones, of the whole molecule and of the surface's light atoms that it engages. A small imaginary one counts as real, and any under 50 cm⁻¹ is raised to that. Every site is taken to cover 0.2 nm², to match the calculated one, to ignore its neighbours and to trap each molecule that strikes it while it's empty. Desorption follows from that by detailed balance. “At once” marks a constant over kT/h, about 10¹³ s⁻¹, where this theory fails and no spread is given. A reaction's rate is how fast an unreacted site is converted for good, if that were its only reaction. A product can fall back until its by-product leaves, or until a further step uses it up, which is assumed to take a second. Only the time that a site spends unreacted is counted, so a rate can exceed that step's. An H atom that splits off an arriving molecule on a metal is assumed not to return. The rate includes the wait for a molecule, so it can't exceed the collisions, and methods that all reach that limit may still differ on the barrier. Tunnelling, other conformers and a weakly bound molecule's free gliding are left out, so the spread isn't the whole error. These are single steps on an ideal face, and not rates of growth.", "celsius": [150, 250, 350, 450], "gas_pressure_Pa": 10, "log10_collisions_with_a_site_per_second": [4.4, 4.3, 4.3, 4.3], "the_whole_molecule": {"vibrations": "calculated", "entropy_of_adsorption_J_per_mol_K_at_250_C_and_1_bar": -226, "desorption": {"log10_prefactor_per_second_at_250_C": 19.9, "arrhenius_activation_energy_eV_at_250_C": {"r²SCAN+rVV10": 1.34, "rev-vdW-DF2": 1.01, "optB88-vdW": 1.13}, "log10_rate_constant_per_second": {"r²SCAN+rVV10": [4.0, 7.0, 9.1, 10.5], "rev-vdW-DF2": [7.9, 10.2, 11.7, 12.8], "optB88-vdW": [6.4, 9.0, 10.7, 12.0], "spread": [3.9, 3.2, 2.6, 2.3]}}, "log10_share_of_sites_taken_if_it_did_not_react": {"r²SCAN+rVV10": [-0.1, -2.7, -4.8, -6.3], "rev-vdW-DF2": [-3.5, -5.9, -7.5, -8.6], "optB88-vdW": [-2.0, -4.7, -6.5, -7.7], "spread": [3.4, 3.2, 2.7, 2.3]}}, "reactions": [{"equation": "SiMe₃(NMe₂) → C₅H₁₄NSi* + H*, by C–H scission, on the face's metal atoms", "vibrations": "calculated", "over_its_transition_state_from_the_bound_molecule": {"log10_prefactor_per_second_at_250_C": 12.4, "arrhenius_activation_energy_eV_at_250_C": {"r²SCAN+rVV10": 0.59, "rev-vdW-DF2": 0.6, "optB88-vdW": 0.62}, "log10_rate_constant_per_second": {"r²SCAN+rVV10": [5.5, 6.8, 7.7, 8.4], "rev-vdW-DF2": [5.3, 6.7, 7.6, 8.3], "optB88-vdW": [5.1, 6.5, 7.5, 8.2], "spread": [0.4, 0.3, 0.2, 0.2]}}, "log10_reverse_rate_constant_per_second": {"r²SCAN+rVV10": [-10.1, -5.6, -2.6, -0.4], "rev-vdW-DF2": [-7.6, -3.6, -0.9, 1.1], "optB88-vdW": [-9.2, -4.9, -2.0, 0.2], "spread": [2.5, 2.0, 1.7, 1.5]}, "log10_chance_that_a_colliding_molecule_reacts_before_it_leaves": {"r²SCAN+rVV10": [0.0, -0.4, -1.4, -2.2], "rev-vdW-DF2": [-2.5, -3.5, -4.1, -4.5], "optB88-vdW": [-1.3, -2.5, -3.3, -3.8], "spread": [2.5, 3.1, 2.7, 2.3]}, "log10_rate_per_site_per_second_if_it_were_the_only_reaction": {"r²SCAN+rVV10": [4.3, 3.9, 2.9, 2.1], "rev-vdW-DF2": [1.8, 0.8, 0.2, -0.3], "optB88-vdW": [3.1, 1.8, 1.0, 0.4], "spread": [2.5, 3.1, 2.7, 2.4]}}, {"equation": "SiMe₃(NMe₂) → SiMe₃* + NMe₂*", "note": "By r²SCAN+rVV10 at 150 °C its product mostly falls back, so its rate rests on the assumed further step, and would be higher if that is quicker.", "vibrations": "calculated", "over_its_transition_state_from_the_bound_molecule": {"log10_prefactor_per_second_at_250_C": 12.1, "log10_rate_constant_per_second": {"r²SCAN+rVV10": [7.7, 8.5, 9.1, 9.5], "rev-vdW-DF2": [7.2, 8.1, 8.8, 9.2], "optB88-vdW": [7.6, 8.4, 9.0, 9.4], "spread": [0.5, 0.4, 0.3, 0.3]}}, "log10_rate_per_site_per_second_if_it_were_the_only_reaction": {"r²SCAN+rVV10": [3.0, 0.1, -2.3, -4.0], "rev-vdW-DF2": [-1.5, -4.1, -5.8, -7.0], "optB88-vdW": [0.8, -2.2, -4.2, -5.6], "spread": [4.5, 4.2, 3.5, 3.0]}}]}, "notes_on_the_results": {"doubts": ["The single point of the surface alone has a force of 0.10 eV/Å, where the run that made its structure had 0.03. That run had no spin, and the single point has moments.", "The single point of the bound molecule has a force of 0.18 eV/Å, where the run that made its structure had 0.02. That run had no spin, and the single point has moments."]}, "run_times": ["placing of the adsorbate's starts, by geometry alone: 6 s on 4 vCPUs (Intel Xeon).", "relaxations with a learned potential, and not DFT, 2 runs (118 atoms): 3 to 35 s each on one shared H100.", "anneals by molecular dynamics, and relaxations with a learned potential, and not DFT, 3 runs (118 atoms): 16 to 60 s each on one shared H100.", "search for poses with the learned potential PET-MAD-S 1.6.0 and D3 (118 atoms): 1,115 s on 16 vCPUs (AMD EPYC).", "r²SCAN+rVV10 relaxation, with the learned potential PET-MAD choosing the steps, 8 runs (96 to 118 atoms): 373 to 4,970 s each on 16 vCPUs (AMD EPYC, Intel Xeon).", "r²SCAN+rVV10 single point, with a search for lower electronic states, 9 runs (96 to 118 atoms): 3,061 to 9,608 s each on 32 vCPUs (AMD EPYC, Intel Xeon).", "r²SCAN+rVV10 relaxation of a molecule in the DFT code, with the learned potential PET-MAD choosing the steps (22 atoms): 38 s on 8 vCPUs (AMD EPYC).", "r²SCAN+rVV10 single point of a molecule in the DFT code, with a search for lower electronic states (22 atoms): 36 s on 8 vCPUs (AMD EPYC).", "search for the step's paths with the learned potential PET-MAD and D3(BJ), 3 runs (118 atoms): 2,920 to 4,147 s each on 16 vCPUs (AMD EPYC).", "r²SCAN+rVV10 search for saddles and their ends in the DFT code, with the learned potential PET-MAD choosing the steps, 2 runs (118 atoms): 13,412 to 15,346 s each on 32 vCPUs (AMD EPYC, Intel Xeon).", "rev-vdW-DF2 single point of a molecule in the DFT code, with a search for lower electronic states (22 atoms): 27 s on 8 vCPUs (AMD EPYC).", "optB88-vdW single point of a molecule in the DFT code, with a search for lower electronic states (22 atoms): 24 s on 8 vCPUs (AMD EPYC).", "RPBE single point of a molecule in the DFT code, with a search for lower electronic states (22 atoms): 15 s on 8 vCPUs (AMD EPYC).", "rev-vdW-DF2 single point, with a search for lower electronic states, 8 runs (96 to 118 atoms): 455 to 1,478 s each on 32 vCPUs (AMD EPYC, Intel Xeon).", "optB88-vdW single point, with a search for lower electronic states, 8 runs (96 to 118 atoms): 409 to 1,477 s each on 32 vCPUs (AMD EPYC, Intel Xeon).", "RPBE single point, with a search for lower electronic states, 8 runs (96 to 118 atoms): 364 to 3,307 s each on 32 vCPUs (AMD EPYC, Intel Xeon).", "r²SCAN+rVV10 force constants by finite differences in the DFT code, 42 runs (96 to 118 atoms): 716 to 10,351 s each on 16 vCPUs (AMD EPYC, Intel Xeon).", "r²SCAN+rVV10 force constants by finite differences in the DFT code (22 atoms): 1,002 s on 8 vCPUs (AMD EPYC)."]}